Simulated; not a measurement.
{"formula": "Mg2TaVO6", "space_group": "R3", "property": "refractive index and optical absorption", "method": {"name": "r²SCAN+U by independent particles, moved to HSE06's gap, without excitons, local fields, phonons or spin–orbit coupling", "program": "dft", "known_error": "We have no test on magnets, and in our tests on 54 other crystals with direct gaps over 1.2 eV, it missed the refractive index measured below the gap by 3% on average."}, "notes": ["In a magnet one shift for all transitions is crude, and those within an ion's own shell, which colour many such crystals, are missing.", "The onsets share the error of HSE06's gap. In our tests on seven magnetic oxides of Ti or V, HSE06's gap was 0.9 to 2.2 eV wider than the measured one.", "The remaining notes are on the crystal's structure and ground state.", "In our tests on oxides, the gap in r²SCAN with a U missed measured ones by 0.5 eV on average, and was about as often too wide as too narrow.", "r²SCAN+U can choose the wrong magnetic order, or give one to a crystal that really has none."], "caution": "Some of these results are doubtful; see the notes after them.", "structure": {"cell": {"a": 5.14, "c": 13.871}, "sites": [["Mg", "3a", 0, 0, 0], ["Mg", "3a", 0, 0, 0.4962], ["Ta", "3a", 0, 0, 0.207], ["V", "3a", 0, 0, 0.7078], ["O", "9b", 0.0398, 0.3482, 0.2744], ["O", "9b", 0.0426, 0.6855, 0.776]], "relaxed_in": "r²SCAN+U (U = 1 eV on V)", "starting_structure": "a calculated one from the Alexandria database"}, "values": {"refractive_index_at_long_wavelengths": 2.0, "electronic_permittivity": 3.99, "refractive_index_at_589_nm": 2.04, "refractive_index_at_589_nm_by_polarisation": {"across c": 2.05, "along c": 2.03}, "birefringence_at_long_wavelengths": 0.02, "birefringence_at_589_nm": 0.02, "abbe_number": 29, "onset_of_direct_absorption_at_1_per_μm_eV": 3.22, "onset_above_band_gap_eV": 0.08, "onset_of_direct_absorption_at_10_per_μm_eV": 4.73, "direct_absorption_at_589_nm_per_μm": 0, "efficiency_of_an_ideal_solar_cell_0.5_μm_thick_by_direct_absorption_percent": 1.3}, "ground_state": {"method": "r²SCAN+U", "program": "dft", "energy_above_hull_meV_per_atom": 32, "magnetic_order": "antiferromagnetic"}, "notes_on_the_results": {"notes": ["Every transition is moved up by 1.52 eV, which makes the least direct gap 3.20 eV, as in HSE06. The band gap in HSE06 is 3.14 eV, and without phonons nothing is absorbed between the two.", "The transition across r²SCAN+U's least direct gap is forbidden or nearly so: its Kane energy 2|p|²/m is under 0.01 eV. No transition at that point up to 3.0 eV higher has a mean Kane energy of 1 eV.", "The polarisations' onsets lie close together: their spread, from where one reaches 1 per μm to where all do, is 0.06 eV.", "Up to 10 eV, the mean ε₂, smoothed, has peaks of 0.34 at 3.3 eV, 1.3 at 5.0 eV, 1.2 at 5.8 eV and 5.4 at 8.0 eV.", "Sunlight (AM1.5G) offers 1.2 mA/cm² above the band gap of 3.14 eV, of which a film 500 nm thick on a mirror, with no reflection at its front, absorbs 0.5 by direct transitions. With only the radiative loss of a perfect absorber with that gap, a film's efficiency would be 1.3%.", "The order of its spins splits polarisations that the given structure makes alike, so the spread of the onsets is unsure, and the birefringence may owe something to that order."]}, "run_times": {"this_property": ["HSE06 single point with band energies (20 atoms, 32 k-points, bands at 1 k-point, spin-polarised): 74 s on 16 vCPUs (AMD EPYC).", "r²SCAN+U single point with independent-particle optics, 2 runs (20 atoms, 256 k-points, spin-polarised): 90 s (1 k-point for the optics, 47 empty bands) and 1.7 h (71 empty bands) on 16 vCPUs (AMD EPYC).", "Together these used 28 vCPU-hours."]}}